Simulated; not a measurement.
{"formula": "Rh2Ga3", "space_group": "I4/mmm", "property": "optical response and colour of a metal", "method": {"name": "r²SCAN", "program": "dft", "known_error": "In our tests on 21 metals, its reflectance near 633 nm missed the measured one by 4 percentage points in the median, but by 19 to 28 in copper, TiN and AuAl₂, and in an earlier test by 38 in VN."}, "notes": ["The spectrum is that of independent particles, without local fields or spin–orbit coupling. The free electrons' damping isn't calculated, but taken as 0.1 eV. The transitions between bands are smeared by 0.1 eV, and their lifetimes, which would smooth peaks and dips, are left out.", "A reflectance is a flat surface's at normal incidence, and the colour is that of its mirror reflection in daylight. They and ε are means over polarisations. The film is free-standing and has that mean ε, and the sunlight is AM1.5G. The sphere is far smaller than the wavelength, and a value for a range is a mean over photon energy. The dip is the lowest clear local minimum from 390 to 750 nm, and its place is only rough.", "The lowest plasmon is taken as the first energy at which ε₁ rises through zero with an ε₂ under 2, or under 5 if that zero is sharp. The strongest peak of energy loss can lie far higher. Over 8 eV ε₁ often grazes zero, so the plasmon can be many eV wide, and another zero could have counted. Its energy hasn't been tested against measurement."], "values": {"unscreened_plasma_energy_of_free_electrons_eV": 4.12, "least_unscreened_plasma_energy_over_polarisations_eV": 2.56, "polarisation_of_plasmon_and_onset": "across c", "lowest_plasmon_eV": 18.18, "interband_onset_eV": null, "reflectance_percent": {"450 nm": 46, "550 nm": 42, "633 nm": 43, "650 nm": 44}, "permittivity_at_633_nm": {"ε1": 3.1, "ε2": 13}, "dip_in_reflectance": {"wavelength_nm": 580, "reflectance_percent": 41}, "interband_ε2": {"0.5 eV": 47, "0.75 eV": 34, "1 eV": 32, "1.25 eV": 26, "1.5 eV": 20, "2 eV": 13, "3 eV": 16, "5 eV": 14}, "colour_CIELAB": {"L*": 71, "a*": 2, "b*": -4, "C*": 5}, "sunlight_absorbed_by_an_opaque_piece_percent": 46, "daylight_through_a_10_nm_film_percent": 32, "width_of_hyperbolic_range_eV": 0.0, "absorption_of_a_small_sphere_in_water_um2_per_um3": {"400 to 700 nm": 14, "700 to 1350 nm": 6.8}, "mean_interband_ε2_from_800_to_2500_nm": 31}, "structure": {"cell": {"a": 3.157, "c": 14.064}, "sites": [["Rh", "4e", 0, 0, 0.3954], ["Ga", "2a", 0, 0, 0], ["Ga", "4e", 0, 0, 0.1966]], "relaxed_in": "r²SCAN", "starting_structure": "a calculated one from the Alexandria database"}, "ground_state": {"method": "r²SCAN", "program": "dft", "energy_above_hull_meV_per_atom": 103, "magnetic_order": "none"}, "notes_on_the_results": {"notes": ["The free electrons' plasma energy is 4.12 eV (4.7 across c and 2.6 along c). The plasmon is given for light polarised across c, where the crystal conducts best. That polarisation's ε₁ first rises through zero at 1.81 eV, but with an ε₂ of 12 that is too damped to count as a plasmon. The lowest zero that is sharp, or has little loss, is the plasmon at 18.18 eV.", "Up to 8 eV, the mean ε₂ of the transitions between bands has local peaks of 17 at 2.8 eV and 14 at 5.0 eV. For light polarised across c, the ε₂ of the transitions between bands is already over 1 at 0.3 eV, the lowest energy that is looked at, so no onset is given. A clear window, in which it stays under 1 just above the plasmon, is looked for only where the plasmon lies under 5 eV.", "At 633 nm, depending on the polarisation, it reflects 40% across c and 49% along c, a contrast of 9 points.", "The absorption of a small sphere of it in water has no strong, clear peak between 0.5 and 5 eV, but rises to 32 μm² per μm³ by 5 eV. The sphere's plasmon needs ε₁ near −3.5 and a small ε₂.", "From 5.15 eV to 6.38 eV, ε₁ is negative for one polarisation and positive for another, and that is the widest of several such stretches. But to count as hyperbolic it has to be larger in size than ε₂ in both, and no such range is 0.05 eV wide. Within that stretch it comes nearest at 5.88 eV, where ε is −2.0 + 10i across c and 4.1 + 10i along c."]}, "run_times": {"this_property": ["r²SCAN single point with independent-particle optics (5 atoms, 800 k-points, 400-point k-mesh for the optics, 71 bands, k·p interpolation between the k-points): 31 s on 4 vCPUs (AMD EPYC)."]}}